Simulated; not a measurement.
{"formula": "Mn2AlSi", "space_group": "I4/mmm", "property": "Bader charges", "method": {"name": "r²SCAN, with Bader's analysis of the density", "program": "our DFT code", "known_error": "In our tests on over 100 crystals, our DFT code's and VASP's mean charges of an element differed by 0.01 e in the median, and by about 0.3 e at most, in perchlorates, where our DFT code's match a calculation with all the electrons."}, "notes": ["A Bader charge is not an oxidation state: in a salt it's usually smaller, and in an alloy it also counts how the atoms share the space.", "Our own script averages the atoms' charges, and gives any maximum of the density on a bond between two like atoms of a non-metal or metalloid to those atoms.", "Electrons between the atoms, as in an electride, count as an atom's unless the density has a maximum there.", "The remaining notes are on the crystal's structure and ground state.", "r²SCAN can give a metal moments that are too large, or that the real one lacks, and can choose the wrong order."], "structure": {"cell": {"a": 3.781, "c": 7.2}, "sites": [["Mn", "4d", 0, 0.5, 0.25], ["Al", "2a", 0, 0, 0], ["Si", "2b", 0, 0, 0.5]], "relaxed_in": "r²SCAN", "starting_structure": "a calculated one from the Alexandria database"}, "values": {"mean_charges_e": {"Mn": -0.06, "Al": 1.46, "Si": -1.34}, "mean_basin_volumes_Å3": {"Mn": 12.8, "Al": 7.5, "Si": 18.4}}, "ground_state": {"method": "r²SCAN", "program": "our DFT code", "energy_above_hull_meV_per_atom": 33, "magnetic_order": "antiferromagnetic"}, "run_times": {"this_property": ["Our DFT code, r²SCAN single point with Bader charges (8 atoms, 810 k-points, spin-polarised): 20 s on 4 vCPUs (AMD EPYC)."]}}